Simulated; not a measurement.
{"formula": "YCoW2O8", "space_group": "P2", "property": "effective masses", "method": {"name": "r²SCAN+U without spin–orbit coupling or phonons, as the bare bands' conductivity masses, averaged over each edge's carriers at 300 K", "program": "The DFT code and BoltzTraP2 26.3.1"}, "notes": ["A carrier's mass is the harmonic mean over directions.", "The distance to the next band is the least at one k-point, among the states within 0.1 eV of the edge.", "Spin–orbit coupling on its heavy atoms can change the masses markedly.", "The moments are held in their order, which a real crystal may have lost at 300 K. Another order, even of nearly the same energy, can halve or double a heavy mass.", "Values are capped at 50 mₑ. A heavier mass is only rough, and the interpolation's noise can make it far too light.", "These masses can depend strongly on the U, and with the same U two codes differed by a quarter in one of our tests. Real carriers in such a crystal may hop as small polarons, which are left out.", "The remaining notes are on the crystal's structure and ground state.", "The gap in r²SCAN+U may be too narrow, but a U on Mo or W can also open a gap in a crystal that is really a metal.", "The magnetic orders were compared without spin–orbit coupling, which is strong on W, and can change which is lowest.", "r²SCAN+U can choose the wrong magnetic order, or give one to a crystal that really has none."], "caution": "Some of these results are doubtful; see the notes after them.", "values": {"electron_mass_mₑ": 7.1, "electron_masses_by_direction_mₑ": {"at 22° from [101]": 4.5, "along b": 9.7, "at 14° from [10−1]": 11}, "electron_density_of_states_mass_mₑ": 7.0, "effective_density_of_conduction_states_at_300_K_per_cm3": 4.7e+20, "distance_to_the_next_conduction_band_of_its_spin_eV": 0.04, "hole_mass_mₑ": 26, "hole_masses_by_direction_mₑ": {"at 4° from [101]": 18, "along b": 20, "at 27° from a": "over 50"}, "hole_density_of_states_mass_mₑ": 12, "effective_density_of_valence_states_at_300_K_per_cm3": 1e+21, "distance_to_the_next_valence_band_of_its_spin_eV": 0.05}, "structure": {"cell": {"a": 5.054, "b": 5.677, "c": 9.994, "beta": 95.08}, "sites": [["Y", "1a", 0, 0, 0], ["Y", "1d", 0.5, 0.4088, 0.5], ["Co", "1b", 0, 0.9807, 0.5], ["Co", "1c", 0.5, 0.3736, 0], ["W", "2e", -0.0035, 0.5311, 0.7603], ["W", "2e", 0.4993, 0.8922, 0.259], ["O", "2e", 0.1473, 0.315, 0.3557], ["O", "2e", 0.1499, 0.3408, 0.8891], ["O", "2e", 0.1904, 0.8223, 0.8424], ["O", "2e", 0.2263, 0.7789, 0.3702], ["O", "2e", 0.2819, 0.6307, 0.1352], ["O", "2e", 0.2881, 0.5972, 0.6556], ["O", "2e", 0.3328, 0.0869, 0.6073], ["O", "2e", 0.3758, 0.106, 0.1274]], "relaxed_in": "r²SCAN+U (U = 2.3 eV on Co and 3 eV on W)", "starting_structure": "a calculated one from the Materials Project"}, "ground_state": {"method": "r²SCAN+U", "program": "dft", "energy_above_hull_meV_per_atom": 38, "magnetic_order": "antiferromagnetic", "kind_of_order_is_decided_in_this_method": false}, "notes_on_the_results": {"notes": ["Holes: 18.0 mₑ at 4° from [101], 20.1 along b and 95 at 27° from a, with a harmonic mean of 25.9. Their density-of-states mass, with all bands and valleys, is 11.7 mₑ. At the edge's own wavevector, the next band of its spin lies 0.14 eV lower. Among the states within 0.1 eV of the edge, that vertical distance falls to about 0.05 eV.", "The magnetic cell is twice as large as the crystal's primitive cell. That folds the bands, so the next band can be the same one, brought from another wavevector.", "The remaining notes are on the crystal's structure and ground state.", "The crystal's relaxation moved far from the starting structure.", "The lowest calculated mixture of competing phases rests on the fitted energy of Co, with which that metal's compounds are usually off by 0.1 eV for each of its atoms, and seldom by over 0.3. Alloys and other metal-rich compounds of Co are left out in r²SCAN+U, and one of them might lower the mixture.", "The magnetic order is undecided, since the lowest states are too close to rank with confidence.", "The gap depends on the order: in r²SCAN+U and on the same k-points, another state, with a net moment of 2.0 μB per formula unit, has a gap that is 0.18 eV narrower."], "on_the_method": {"known_error": "We have no test on magnets or on bands as narrow as its electrons' and holes', whose masses depend strongly on the functional and the U, and whose real carriers often hop as small polarons."}}, "run_times": {"this_property": ["r²SCAN+U single point with band energies, 4 runs (48 atoms, 84 k-points, spin-polarised): from 1.8 min (bands at 33 k-points) to 9.0 min (bands at 320 k-points) on 16 vCPUs (AMD EPYC), summing to 25 min.", "BoltzTraP2, band interpolation and Boltzmann transport (48 atoms, 18 bands, 212 irreducible k-points): 5 s on 4 vCPUs (AMD EPYC).", "Together these used 6.7 vCPU-hours."]}}